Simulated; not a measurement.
{"formula": "Cu2ZnGeSe4", "space_group": "I-42m", "property": "relaxed structure and ground state", "method": {"name": "revPBE", "program": "dft", "in_general": "The crystal is relaxed with density functional theory in a plane-wave PAW code, using revPBE, a GGA functional, with spin. DFT starts from a learned potential's guess (PET-MAD or PET-OMat) where that lies near the starting structure, and from the starting structure too where the guess goes far. A few collinear magnetic orders are tried wherever a moment survives, and the relaxation keeps the starting symmetry unless such an order lowers it. All this is at 0 K, for perfectly ordered crystals, without zero-point energy, spin–orbit coupling, a Hubbard U or long-range dispersion forces."}, "structure": {"cell": {"a": 5.707, "c": 11.408}, "sites": [["Cu", "4d", 0, 0.5, 0.25], ["Zn", "2a", 0, 0, 0], ["Ge", "2b", 0, 0, 0.5], ["Se", "8i", 0.2451, 0.2451, 0.3703]], "relaxed_in": "revPBE", "starting_structure": "a calculated one from the Materials Project", "before_relaxation": {"space_group": "I-42m", "cell": {"a": 5.653, "c": 11.291}, "sites": [["Cu", "4d", 0, 0.5, 0.25], ["Zn", "2a", 0, 0, 0], ["Ge", "2b", 0, 0, 0.5], ["Se", "8i", 0.2456, 0.2456, 0.3699]]}}, "values": {"volume_Å3_per_atom": 23.22, "density_g_per_cm3": 5.19, "formation_energy_eV_per_atom": -0.33, "band_gap_eV": 0.0, "magnetic_order": "none"}, "notes_on_the_results": {"notes": ["Relaxed Cu₂ZnGeSe₄: space group I-42m, 8 atoms in the primitive cell, 23.22 Å³ per atom, 5.19 g/cm³", "Neighbours: Cu has 4 Se at 2.44 Å [CuSe₄ tetrahedron]. Zn has 4 Se at 2.53 Å [ZnSe₄ tetrahedron]. Ge has 4 Se at 2.47 Å [GeSe₄ tetrahedron]. Se has 2 Cu at 2.44 Å, 1 Ge at 2.47 Å and 1 Zn at 2.53 Å.", "Formation energy: −0.330 eV per atom, from fcc Cu (space group Fm-3m), hcp Zn (space group P6_3/mmc), Ge (space group Fd-3m) and trigonal Se (space group P3_121).", "Magnetism: no moments. No lower state came from starting with parallel spins.", "Band gap (revPBE): none, or under 0.05 eV, as the valence and conduction bands touch or nearly do. They are at most 0.01 eV apart, and the search goes no further. The density of states at the Fermi level, averaged over about 0.1 eV, is 0.03 per eV per atom."]}, "run_times": {"this_calculation": ["revPBE single point, 5 runs (8 atoms): from 8 s (200 k-points, light settings) to 18 s (432 k-points) on 4 vCPUs, summing to 62 s.", "revPBE relaxation (8 atoms, 245 k-points, 6 steps): 28 s on 4 vCPUs (AMD EPYC).", "revPBE single point with band energies, 3 runs (8 atoms, 245 k-points): from 11 s (bands at 8 k-points) to 26 s (bands at 105 k-points) on 4 vCPUs (AMD EPYC), summing to 49 s.", "revPBE single point with band energies (8 atoms, 245 k-points, bands at 392 k-points): 14 s on 16 vCPUs (AMD EPYC).", "Together these used 13 vCPU-minutes."]}}